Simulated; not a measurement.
{"formula": "Mn2CoSi", "space_group": "Pmmm", "property": "magnetic moments under pressure", "method": {"name": "r²SCAN, from cells of slightly less and more volume with the shape and atoms relaxed, at 0 K", "program": "dft", "known_error": "In our tests of r²SCAN on three strongly magnetic metals, the net moment's fall with pressure was within 12% of the measured one in two of them, but three times too small in YFe₂, and in 29 crystals whose d ln m/d ln V was 1 or more, another meta-GGA found no magnetic order in half, and typically differed by a factor of two in the rest."}, "notes": ["r²SCAN can give V, Cr or Mn moments that are too large, or that the real metal lacks, and may then make it far too soft. In one test, on ten metals in which a third or more of the atoms were of those elements and had at least 1 μB, three bulk moduli were 24 to 43% below the measured ones, and the rest within 18%.", "The remaining notes are on the crystal's structure and ground state.", "r²SCAN puts the magnetic metals Cr, Fe and Co too low in energy beside many of their compounds, so one that has been made can seem unstable, most of all where that element is among its competing phases.", "r²SCAN can give a metal moments that are too large, or that the real one lacks, and can choose the wrong order.", "r²SCAN's large moments on Mn made several metals' volumes over 5% too large in our tests."], "caution": "The crystal's structure or ground state is in some doubt; see the notes after the results.", "values": {"log_moment_slope_with_log_volume": 1.51, "hydrostatic_bulk_modulus_GPa": 129}, "structure": {"cell": {"a": 3.208, "b": 3.789, "c": 3.892}, "sites": [["Mn", "1a", 0, 0, 0], ["Mn", "1d", 0.5, 0, 0.5], ["Co", "1f", 0.5, 0.5, 0], ["Si", "1g", 0, 0.5, 0.5]], "relaxed_in": "r²SCAN", "starting_structure": "a calculated one from the Alexandria database"}, "ground_state": {"method": "r²SCAN", "program": "dft", "energy_above_hull_meV_per_atom": 114, "magnetic_order": "ferrimagnetic"}, "notes_on_the_results": {"notes": ["With 2% less and more volume (steps of 0.02 in ln V), and the shape and atoms relaxed, in the same magnetic order, the pressure changes by +2.75 and −2.41 GPa, which is a bulk modulus of 129 GPa. Each 1% of volume changes a by 0.43%, b by 0.24% and c by 0.33%.", "The integral of the spin density's size, which is 1.97 μB per atom, changes by −3.00% when squeezed and by +3.03% when stretched, so d ln m/d ln V is 1.51. The net moment changes by +0.031 and −0.028 μB per formula unit.", "The remaining notes are on the crystal's structure and ground state.", "Another structure of this formula, one from the Materials Project in space group F-43m, lies 43 meV per atom below the crystal."]}, "run_times": {"this_property": ["r²SCAN relaxation in a fixed cell, 6 runs (4 atoms, 4,320 k-points, spin-polarised, 1 step): 12 to 21 s each on 16 vCPUs (AMD EPYC), summing to 93 s."]}}